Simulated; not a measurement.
{"formula": "YAgSe2", "space_group": "P2_12_12_1", "property": "Raman spectrum", "method": {"name": "harmonic modes at Γ, from force constants, Born charges and Raman tensors by perturbation theory in r²SCAN, with Placzek's formula for a powder's areas at 532 nm and 300 K, off resonance", "program": "The DFT code, with our own scripts for the modes, their symmetries and their areas", "known_error": "In our tests on 40 insulators, half of 110 measured Raman lines were met within 1.4%, and nine in ten within 7%; the line of largest area was the one that is measured strongest in 8 of 10 crystals (whose spectra we took from memory), and no efficiency was set against a measured one."}, "notes": ["Strongest means of largest area. Widths aren't calculated, and a narrow line may stand taller.", "Only a few kinds of bond are examined in naming a mode's motion, so it may also stretch others.", "Polar modes are given at their transverse frequencies, with only the Raman area that is scattered within about 15 cm⁻¹ of those. Their longitudinal and oblique waves scatter at other frequencies, and are left out of the lines, the total and the shares.", "Stability away from Γ wasn't calculated.", "The remaining notes are on the crystal's structure and ground state.", "A real form can lie above another if it is made at high pressure or temperature. DFT can also misrank two forms, as r²SCAN puts rutile above anatase, and hcp Co above bcc.", "r²SCAN puts Cu's and Ag's filled d levels too high, so such a compound's gap is typically 0.6 to 1.1 eV too narrow, and can close."], "caution": "Some of these results are doubtful; see the notes after them.", "values": {"lines_allowed_by_symmetry": 45, "strongest_line_cm-1": 157, "strongest_line_percent_of_area": 16, "strongest_line_efficiency_1e-9_per_cm_per_sr": 440, "total_efficiency_1e-9_per_cm_per_sr": 2700, "lines": [{"frequency_cm-1": 28, "symmetry": "A", "area_percent_of_strongest": null, "kinetic_energy_and_motion": "Ag 82%, Se 16%"}, {"frequency_cm-1": 33, "symmetry": "B2", "area_percent_of_strongest": null, "kinetic_energy_and_motion": "Ag 89%"}, {"frequency_cm-1": 42, "symmetry": "B1", "area_percent_of_strongest": null, "kinetic_energy_and_motion": "Ag 69%, Se 19%"}, {"frequency_cm-1": 43, "symmetry": "A", "area_percent_of_strongest": null, "kinetic_energy_and_motion": "Se 38%, Ag 38%, Y 24%"}, {"frequency_cm-1": 52, "symmetry": "B3", "area_percent_of_strongest": 58, "kinetic_energy_and_motion": "Ag 70%, Se 19%"}, {"frequency_cm-1": 53, "symmetry": "A", "area_percent_of_strongest": 24, "kinetic_energy_and_motion": "Ag 44%, Y 30%, Se 26%"}, {"frequency_cm-1": 53, "symmetry": "B1", "area_percent_of_strongest": 4, "kinetic_energy_and_motion": "Ag 53%, Se 29%, Y 18%"}, {"frequency_cm-1": 54, "symmetry": "B3", "area_percent_of_strongest": 15, "kinetic_energy_and_motion": "Ag 74%, Se 20%"}, {"frequency_cm-1": 60, "symmetry": "A", "area_percent_of_strongest": 13, "kinetic_energy_and_motion": "Ag 43%, Se 32%, Y 25%"}, {"frequency_cm-1": 65, "symmetry": "B1", "area_percent_of_strongest": 25, "kinetic_energy_and_motion": "Ag 54%, Se 24%, Y 22%"}, {"frequency_cm-1": 66, "symmetry": "B2", "area_percent_of_strongest": 15, "kinetic_energy_and_motion": "Ag 53%, Se 29%, Y 18%"}, {"frequency_cm-1": 74, "symmetry": "B3", "area_percent_of_strongest": 2, "kinetic_energy_and_motion": "Ag 83%"}, {"frequency_cm-1": 78, "symmetry": "B2", "area_percent_of_strongest": "<1", "kinetic_energy_and_motion": "Ag 39%, Y 31%, Se 30%"}, {"frequency_cm-1": 81, "symmetry": "B2", "area_percent_of_strongest": 34, "kinetic_energy_and_motion": "Ag 45%, Se 40%; stretches Ag–Se"}, {"frequency_cm-1": 82, "symmetry": "A", "area_percent_of_strongest": 16, "kinetic_energy_and_motion": "Ag 49%, Y 27%, Se 24%"}, {"frequency_cm-1": 86, "symmetry": "B1", "area_percent_of_strongest": 21, "kinetic_energy_and_motion": "Y 39%, Se 32%, Ag 29%"}, {"frequency_cm-1": 102, "symmetry": "B3", "area_percent_of_strongest": 1, "kinetic_energy_and_motion": "Se 55%, Y 40%"}, {"frequency_cm-1": 104, "symmetry": "B1", "area_percent_of_strongest": 2, "kinetic_energy_and_motion": "Se 52%, Ag 33%, Y 15%; stretches Ag–Se"}, {"frequency_cm-1": 108, "symmetry": "B2", "area_percent_of_strongest": 4, "kinetic_energy_and_motion": "Se 49%, Y 49%"}, {"frequency_cm-1": 119, "symmetry": "A", "area_percent_of_strongest": 13, "kinetic_energy_and_motion": "Se 63%, Y 22%, Ag 16%; stretches Ag–Se"}, {"frequency_cm-1": 121, "symmetry": "B3", "area_percent_of_strongest": 2, "kinetic_energy_and_motion": "Se 59%, Y 37%"}, {"frequency_cm-1": 123, "symmetry": "B2", "area_percent_of_strongest": 1, "kinetic_energy_and_motion": "Se 69%, Ag 24%; stretches Ag–Se"}, {"frequency_cm-1": 125, "symmetry": "A", "area_percent_of_strongest": 20, "kinetic_energy_and_motion": "Se 92%"}, {"frequency_cm-1": 134, "symmetry": "B1", "area_percent_of_strongest": 21, "kinetic_energy_and_motion": "Se 80%"}, {"frequency_cm-1": 134, "symmetry": "B3", "area_percent_of_strongest": 9, "kinetic_energy_and_motion": "Se 59%, Y 38%; stretches Y–Se"}, {"frequency_cm-1": 136, "symmetry": "B2", "area_percent_of_strongest": 41, "kinetic_energy_and_motion": "Se 83%"}, {"frequency_cm-1": 144, "symmetry": "B1", "area_percent_of_strongest": 4, "kinetic_energy_and_motion": "Se 68%, Y 18%; stretches Ag–Se"}, {"frequency_cm-1": 147, "symmetry": "B3", "area_percent_of_strongest": 4, "kinetic_energy_and_motion": "Y 60%, Se 39%; stretches Y–Se"}, {"frequency_cm-1": 149, "symmetry": "A", "area_percent_of_strongest": 51, "kinetic_energy_and_motion": "Se 54%, Y 36%"}, {"frequency_cm-1": 152, "symmetry": "B1", "area_percent_of_strongest": 9, "kinetic_energy_and_motion": "Se 54%, Y 42%; stretches Y–Se"}, {"frequency_cm-1": 154, "symmetry": "B3", "area_percent_of_strongest": 2, "kinetic_energy_and_motion": "Se 78%, Ag 17%; stretches Ag–Se"}, {"frequency_cm-1": 156, "symmetry": "B2", "area_percent_of_strongest": 2, "kinetic_energy_and_motion": "Se 71%, Y 25%; stretches Y–Se"}, {"frequency_cm-1": 157, "symmetry": "A", "area_percent_of_strongest": 100, "kinetic_energy_and_motion": "Se 65%, Y 28%; stretches Y–Se"}, {"frequency_cm-1": 161, "symmetry": "B2", "area_percent_of_strongest": 2, "kinetic_energy_and_motion": "Se 62%, Y 37%; stretches Y–Se"}, {"frequency_cm-1": 161, "symmetry": "A", "area_percent_of_strongest": 16, "kinetic_energy_and_motion": "Se 83%; stretches Y–Se and Ag–Se"}, {"frequency_cm-1": 167, "symmetry": "B3", "area_percent_of_strongest": 5, "kinetic_energy_and_motion": "Se 83%; stretches Ag–Se and Y–Se"}, {"frequency_cm-1": 169, "symmetry": "B1", "area_percent_of_strongest": 8, "kinetic_energy_and_motion": "Se 77%, Y 23%; stretches Y–Se"}, {"frequency_cm-1": 179, "symmetry": "B3", "area_percent_of_strongest": "<1", "kinetic_energy_and_motion": "Se 77%, Y 20%; stretches Y–Se and Ag–Se"}, {"frequency_cm-1": 181, "symmetry": "B2", "area_percent_of_strongest": 8, "kinetic_energy_and_motion": "Se 61%, Y 38%; stretches Y–Se"}, {"frequency_cm-1": 183, "symmetry": "A", "area_percent_of_strongest": 13, "kinetic_energy_and_motion": "Se 75%, Y 22%; stretches Y–Se"}, {"frequency_cm-1": 186, "symmetry": "B1", "area_percent_of_strongest": 9, "kinetic_energy_and_motion": "Y 71%, Se 27%; stretches Y–Se"}, {"frequency_cm-1": 191, "symmetry": "A", "area_percent_of_strongest": 33, "kinetic_energy_and_motion": "Y 67%, Se 33%; stretches Y–Se"}, {"frequency_cm-1": 196, "symmetry": "B1", "area_percent_of_strongest": 4, "kinetic_energy_and_motion": "Se 93%; stretches Y–Se"}, {"frequency_cm-1": 211, "symmetry": "B2", "area_percent_of_strongest": 2, "kinetic_energy_and_motion": "Se 53%, Y 42%; stretches Y–Se"}, {"frequency_cm-1": 226, "symmetry": "B3", "area_percent_of_strongest": 7, "kinetic_energy_and_motion": "Se 54%, Y 45%; stretches Y–Se"}], "optical_modes_by_where_symmetry_allows_them": {"Raman": "12A", "Raman and infrared": "11B1 + 11B2 + 11B3"}, "mean_electronic_permittivity": 7.61}, "structure": {"cell": {"a": 4.243, "b": 6.821, "c": 13.787}, "sites": [["Ag", "4a", 0.005, 0.2051, 0.3743], ["Y", "4a", 0.2302, 0.7055, 0.3725], ["Se", "4a", 0.2305, 0.5905, 0.7262], ["Se", "4a", 0.2349, 0.991, 0.5258]], "relaxed_in": "r²SCAN", "starting_structure": "a calculated one from the Materials Project"}, "ground_state": {"method": "r²SCAN", "program": "dft", "energy_above_hull_meV_per_atom": 10, "magnetic_order": "none"}, "notes_on_the_results": {"notes": ["Its lines under 50 cm⁻¹ aren't counted among the strongest, in the shares or in the efficiencies. They lie close to the laser's own line, and their areas go nearly as the inverse square of an unsure frequency. As calculated, and in percent of the strongest line above 50 cm⁻¹, those areas are 27 at 28, 12 at 33, under 1 at 42 and 16 at 43 cm⁻¹.", "In the vibration at 157 cm⁻¹, with the largest move of an atom taken as 0.1 Å, the first-order changes of length include −0.06 to +0.08 Å for Ag–Se (2.71 to 2.74 Å long, and changing most at 2.71) and −0.12 to +0.13 Å for Y–Se (2.86 to 2.89 Å long, and changing most at 2.88).", "For the three strongest lines above 50 cm⁻¹, the sites with at least 15% of the kinetic energy are: Se1 (50%), Y (28%) and Se2 (15%) in the A line at 157 cm⁻¹; Ag (70%) in the B3 line at 52 cm⁻¹; Se2 (50%) and Y (36%) in the A line at 149 cm⁻¹. An element's sites are numbered in the structure's order.", "With a least direct gap of only 1.57 eV in r²SCAN, the Raman strengths are rough, and in our test a gap of 1.2 eV gave ZnO the wrong strongest line. They grow fast as a gap narrows, so any error in the gap shows in them, and a laser of 2.33 eV that is near the real gap, or above it, gives other strengths, by resonance.", "The remaining notes are on the crystal's structure and ground state.", "The crystal lies 10 meV per atom above another structure of this formula, one built by analogy with a form of YAgTe₂, in space group P-42_1m."]}, "run_times": {"this_property": ["r²SCAN DFPT Γ-point phonons, permittivity and Born charges with their ground state (16 atoms, 48 k-points, further k-points of its own for the field's response): 3.0 min on 16 vCPUs (AMD EPYC).", "r²SCAN DFPT Raman tensors and χ⁽²⁾ with their ground state (16 atoms, 48 k-points, 336-point k-mesh for the density and further k-points of its own for the field's response): 12 min on 16 vCPUs (AMD EPYC).", "Together these used 4.0 vCPU-hours."]}}